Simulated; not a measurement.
{"formula": "Rb2K3NaCl6", "space_group": "C2/m", "property": "Bader charges", "method": {"name": "r²SCAN+rVV10, with Bader's analysis of the density", "program": "our DFT code", "known_error": "In our tests on over 100 crystals, our DFT code's and VASP's mean charges of an element differed by 0.01 e in the median, and by about 0.3 e at most, in perchlorates, where our DFT code's match a calculation with all the electrons."}, "notes": ["A Bader charge is not an oxidation state: in a salt it's usually smaller, and in an alloy it also counts how the atoms share the space.", "Our own script averages the atoms' charges, and gives any maximum of the density on a bond between two like atoms of a non-metal or metalloid to those atoms.", "The remaining notes are on the crystal's structure and ground state.", "The gap of a halide in r²SCAN+rVV10 is typically 25 to 35% too narrow, by our tests."], "structure": {"cell": {"a": 7.686, "b": 13.288, "c": 7.611, "beta": 109.7}, "sites": [["Rb", "4g", 0, 0.1663, 0], ["K", "2c", 0, 0, 0.5], ["K", "4h", 0, 0.3302, 0.5], ["Na", "2b", 0, 0.5, 0], ["Cl", "4i", 0.2764, 0, 0.2457], ["Cl", "8j", 0.2386, 0.3449, 0.2501]], "relaxed_in": "r²SCAN+rVV10", "starting_structure": "a calculated one from the Alexandria database"}, "values": {"mean_charges_e": {"Rb": 0.84, "K": 0.85, "Na": 0.9, "Cl": -0.85}, "mean_basin_volumes_Å3": {"Rb": 27.5, "K": 21.5, "Na": 10.5, "Cl": 39.1}}, "ground_state": {"method": "r²SCAN+rVV10", "program": "our DFT code", "energy_above_hull_meV_per_atom": 26, "magnetic_order": "none"}, "run_times": {"this_property": ["Our DFT code, r²SCAN+rVV10 single point with Bader charges (12 atoms, 5×5×5 k-mesh): 8 s on 16 vCPUs (Intel Xeon)."]}}